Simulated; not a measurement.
{"formula": "CaMnFeSi2", "space_group": "I-4m2", "property": "plasma frequency and Fermi velocity", "method": {"name": "r²SCAN", "program": "The DFT code and BoltzTraP2 26.3.1", "known_error": "In our tests on 28 metals, its plasma frequencies missed the measured ones by 13% in the median and were mostly too high, most of all in the magnets Fe and FeSn, at 1.7 and 2.6 times the measured."}, "notes": ["BoltzTraP2 interpolated the bands from 750 irreducible k-points. The sums over the Fermi surface are at 300 K, without spin–orbit coupling, averaged over magnetic domains. The plasma frequency is Drude's, unscreened. All electrons are taken to have one mean free path λ, which isn't calculated. Correlations that make electrons heavier are left out.", "These are the figures of the magnetic order that is given, and can change much with that order.", "The remaining notes are on the crystal's structure and ground state.", "r²SCAN puts the magnetic metals Cr, Fe and Co too low in energy beside many of their compounds, so one that has been made can seem unstable, most of all where that element is among its competing phases.", "r²SCAN can give a metal moments that are too large, or that the real one lacks, and can choose the wrong order."], "caution": "The crystal's structure or ground state is in some doubt; see the notes after the results.", "values": {"plasma_frequency_eV": 2.17, "rms_fermi_velocity_1e5_m_per_s": 2.6, "resistivity_times_mean_free_path_1e-16_ohm_m2": 28.3, "lowest_plasma_frequency_eV": 1.88, "highest_plasma_frequency_eV": 2.3, "resistivity_times_mean_free_path_along_best_axis_1e-16_ohm_m2": 25.2, "resistivity_times_mean_free_path_along_worst_axis_1e-16_ohm_m2": 37.8}, "structure": {"cell": {"a": 3.95, "c": 10.498}, "sites": [["Ca", "2a", 0, 0, 0], ["Mn", "2c", 0, 0.5, 0.25], ["Fe", "2d", 0, 0.5, 0.75], ["Si", "4e", 0, 0, 0.3815]], "relaxed_in": "r²SCAN", "starting_structure": "a calculated one from the Alexandria database"}, "ground_state": {"method": "r²SCAN", "program": "dft", "energy_above_hull_meV_per_atom": 61, "magnetic_order": "antiferromagnetic"}, "notes_on_the_results": {"notes": ["The plasma frequency is 2.30 eV in the ab plane and 1.88 along c, with a root mean square of 2.17. On their own k-mesh, these sums have 0.44 states per eV and atom at the Fermi level.", "The resistivity times λ is 25.2 × 10⁻¹⁶ Ω m² in the ab plane and 37.8 along c, with a harmonic mean of 28.3.", "The remaining notes are on the crystal's structure and ground state.", "In its magnetic order, a distortion strains the crystal by up to 0.6% and shifts atoms by up to 0.03 Å, which is averaged out in the structure that is given."]}, "run_times": {"this_property": ["r²SCAN single point with band energies, 8 runs (20 atoms, 400 k-points, spin-polarised): from 65 s (bands at 54 k-points) to 2.8 min (bands at 320 k-points) on 16 vCPUs (AMD EPYC), summing to 16 min.", "BoltzTraP2, band interpolation and Boltzmann transport, 4 runs (20 atoms, 18 bands): from 5 s (54 irreducible k-points) to 6 s (750 irreducible k-points) on 4 vCPUs, summing to 22 s.", "Together these used 4.2 vCPU-hours."]}}